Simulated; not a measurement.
{"formula": "Cu2CdGeTe2S2", "space_group": "C2", "property": "point defect", "of": {"defect": "N on Te's site"}, "method": {"name": "DD-RSH-CAM supercell at one k-point, with the atoms held where r²SCAN left them after a search in PBEsol, and corrected for its size", "program": "VASP 6.6.1, with our DFT code for the band gap and the permittivities, our DFT code for the step to the valence-band top, and pydefect 0.10.1 for the correction", "known_error": "Four deep acceptors' levels were 0.4 to 1.2 eV deeper than measured. Any check of this hybrid's levels against measurement, here or in the notes, used r²SCAN's step from the supercell's highest filled level to the valence-band top. None was repeated with the hybrid's own step, which is used here. That step is calculated in our DFT code, and is taken to be the same in VASP."}, "notes": ["Those differ slightly, which adds to the error of any difference between the runs, and can by itself fail a check.", "Charges from +1 to −1 were calculated, in a supercell of 48 atoms whose images lie 10.8 Å apart. There, at one mean-value k-point, away from Γ, VASP relaxed eight defect structures with PBEsol, and then, with r²SCAN, the best at each charge that the defect held. A relaxation stops, often at its first step in the second functional, once it is predicted to gain under 4 meV more in the first or 8 meV in the second, and that gain is counted. One that runs out of steps may have up to 50 meV left. The size correction (after Kumagai and Oba) uses a static permittivity of 12.1 to 13.6 by axis, from our DFT code's perturbation theory with r²SCAN. That functional gives this crystal a direct gap of only 0.41 eV, so the permittivity is a rough one, from a coarse k-mesh that avoids the points of high symmetry.", "Only the nearest neighbours are listed, so longer bonds may be left out.", "The remaining notes are on the crystal's structure and ground state.", "r²SCAN puts Cu's and Ag's filled d levels too high, so such a compound's gap is typically 0.6 to 1.1 eV too narrow, and can close."], "caution": "Some of these results are doubtful; see the notes after them.", "structure": {"cell": {"a": 12.505, "b": 5.831, "c": 5.839, "beta": 116.08}, "sites": [["Cu", "4c", 0.2502, 0, 0.3031], ["Cd", "2a", 0, 0.479, 0], ["Ge", "2b", 0, 0.0397, 0.5], ["Te", "4c", 0.142, 0.7794, 0.8721], ["S", "4c", 0.1306, 0.2427, 0.3984]], "relaxed_in": "r²SCAN", "starting_structure": "a calculated one from the Open Quantum Materials Database"}, "values": {"host_band_gap_eV": 1.35, "stable_charges": [0, -1], "transition_levels": [{"charges": "0/-1", "above_valence_band_eV": 0.56, "below_conduction_band_eV": 0.79}]}, "ground_state": {"method": "r²SCAN", "program": "our DFT code", "energy_above_hull_meV_per_atom": 41, "magnetic_order": "none"}, "notes_on_the_results": {"notes": ["VASP then ran DD-RSH-CAM on two of the defect's structures and on the perfect cell, with the atoms held. Those are the states that were stable in r²SCAN or might become so, and the hybrid hasn't tested any other charge. The valence-band top is the perfect cell's highest level, moved by DD-RSH-CAM's own step from its k-point to the true top, and the gap of 1.3 eV is DD-RSH-CAM's by our DFT code. These values leave out spin–orbit coupling, which narrows the ground state's gap by 0.05 eV. The step from the perfect cell's highest filled level to the valence-band top is 0.19 eV, by two DD-RSH-CAM runs in our DFT code on r²SCAN's structures: the perfect supercell at its one k-point, and the crystal's own cell on a k-mesh. Having only one k-point shifts that level, usually downwards through the exact exchange, and counting the step from it cancels that error. DD-RSH-CAM's share of exact exchange falls from 100% at short range to 9% at long range, which is the inverse of the crystal's electronic permittivity, and is half way between at 0.4 Å. In our tests DD-RSH-CAM gives Cu₂O its measured gap, but makes those of CuCl, CuBr and CuI 0.5 to 0.8 eV too wide.", "As the Fermi level rises through the gap, the defect's charge goes from 0 to −1. (0/−1) lies 0.56 eV above the valence-band top and 0.79 eV below the conduction-band bottom. No positive state was found to be stable in the gap.", "Counting from the valence-band top, the study from r²SCAN's energies, in HSE06's gap of 1.0 eV, has (0/−1) shallow, about 0.036 eV from the valence-band top by a hydrogen-like model.", "At a charge of −1, it has 1 Ge at 1.86 Å, 2 Cu at 1.99 Å and 1 Cd at 2.27 Å, where Te had 2 Cu at 2.60 Å, 1 Ge at 2.61 Å and 1 Cd at 2.82 Å, and lies 0.3 Å off the site, and 2 Cu atoms have moved 0.7 to 0.8 Å towards the defect's site. At a charge of 0, with one unpaired electron and 87% of the atoms' spin on one Cu, it has 1 Ge at 1.86 Å, 2 Cu at 1.98 Å and 1 Cd at 2.28 Å, where Te had 2 Cu at 2.60 Å, 1 Ge at 2.61 Å and 1 Cd at 2.82 Å, and lies 0.3 Å off the site, and 2 Cu atoms have moved 0.8 Å towards the defect's site.", "At a charge of −1, DD-RSH-CAM leaves a force of 1.2 eV/Å, net of any in the perfect cell, on an atom, so that state might gain up to some tenths of an eV by relaxing."]}, "run_times": {"this_property": ["Our DFT code, r²SCAN DFPT permittivity and Born charges with their ground state (8 atoms, 200 k-points, further k-points of its own for the field's response): 2.2 min on 16 vCPUs (AMD EPYC).", "Our DFT code, RPA@r²SCAN dielectric matrix at one q-point with its ground state (8 atoms, 4 k-points, 798 empty bands, 150 eV screening cutoff): 16 s on 16 vCPUs (AMD EPYC).", "Our DFT code, DD-RSH-CAM single point (8 atoms, 75 k-points): 98 s on 16 vCPUs (AMD EPYC).", "Our DFT code, DD-RSH-CAM's screened stand-in single point with band energies (8 atoms, 75 k-points, bands at 1 k-point): 2.1 min on 16 vCPUs (AMD EPYC).", "Our DFT code, r²SCAN single point (8 atoms, 48 k-points): 9 s on 4 vCPUs (AMD EPYC).", "Our DFT code, HSE06 single point with band energies (8 atoms, 75 k-points, bands at 1 k-point): 76 s on 16 vCPUs (AMD EPYC).", "Our DFT code, r²SCAN single point with band energies (8 atoms, 5×5×5 k-mesh, bands at 4 k-points): 16 s on 4 vCPUs (AMD EPYC).", "Our DFT code, r²SCAN DFPT permittivity and Born charges with their ground state (8 atoms, 48 k-points): 2.9 min on 16 vCPUs (AMD EPYC).", "Our DFT code, r²SCAN DFPT Γ-point phonons with their ground state (8 atoms, 48 k-points): 14 min on 16 vCPUs (AMD EPYC).", "pydefect, finite-size charge corrections, 8 runs: 2 to 3 s each on 4 vCPUs (AMD EPYC), summing to 20 s.", "Our DFT code, DD-RSH-CAM single point of the perfect supercell for the step to the valence-band top (48 atoms, 1 k-point): 39 s on 16 vCPUs (Intel Xeon).", "Our DFT code, DD-RSH-CAM single point with band edges for the step to the valence-band top (8 atoms, 125 k-points): 32 s on 16 vCPUs (Intel Xeon).", "Its runs, timed or not, include those on the perfect crystal, and the semilocal search for the defect's structures."]}}